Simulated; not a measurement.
{"fragment": "COOH", "formula": "CHO2", "face": "Ir(211)", "about": "Part of a network of reactions for the thermal atomic layer deposition of Ir on itself. The slab was cut from the crystal at rev-vdW-DF2's lattice (a = 3.859 Å), and is 8.5 Å thick, with its lowest 50% of atoms held. It has (111) terraces three atoms wide, between (100) steps. In rev-vdW-DF2's tests of this slab with Cl, CO and an adatom, a finer k-mesh than the energies' moved an energy of adsorption by up to 0.008 eV (0.4%), a wider cell (where the site was the same) by 0.009 eV (0.5%), and more held layers by 0.02 eV (1.2%), where the percentages are of those energies' mean size.", "method": "Plane-wave PAW DFT. rev-vdW-DF2 made the structures and vibrations, from starts that learned potentials proposed, and r²SCAN+rVV10, optB88-vdW and RPBE are single points on those structures. optB88-vdW is close kin to rev-vdW-DF2, so their agreement shows little, and RPBE has no dispersion, so it binds large fragments too weakly. A star marks what is adsorbed. Each fragment is alone in its cell on a clean face, where a film that grows is crowded and rough. Energies are electronic, with no zero-point energy unless they say so. The slab is Ir72, with its lowest 36 atoms held, in a cell of 1.09 nm² by 25 Å, with a dipole correction. Its k-mesh is 2×2 shifted for structures and 3×3 shifted for energies, which are extrapolated from a Gaussian smearing of 0.2 eV. Each energy had a search for lower electronic states. rev-vdW-DF2's also tested for a magnet, and the other methods have spin only where it found one. Free molecules and solids were relaxed in rev-vdW-DF2 too, in cells and meshes of their own, and each method has one cutoff for them and the slab. Atoms count as bonded within 1.22 times the sum of their covalent radii plus 0.1 Å, and hollows of different stacking aren't told apart. Wavenumbers are with the slab held still, so by the reduced mass the stretch of a bond to one of its atoms is too low, by up to about half where that atom is much the lighter.", "search": "The learned potential PET-MAD relaxed 112 starts, which were made by docking it at random sites. It then tried 64 changes to the lowest. Another learned potential relaxed 144 more starts. DFT relaxed 2 of the proposed structures.", "known_errors": ["Against 9 binding energies of H, O and small molecules on Ru, Rh and Ir, derived from measurements, the mean absolute error was 0.33 eV (29% of the mean size) in rev-vdW-DF2, 0.49 (43%) in r²SCAN+rVV10, 0.33 (29%) in optB88-vdW and 0.29 (25%) in RPBE. In rev-vdW-DF2, all of them were too strong. RPBE's error is mostly that of NH₃ and two alkanes, which it binds too weakly or not at all. In rev-vdW-DF2, 7 differences between them of over 0.2 eV (0.61 on average) were 25% off, and 100% had the right sign. So rev-vdW-DF2 missed our pass mark (0.2 eV and 25%, with differences under 50% off and 85% right in sign). Trends between faces are barely tested. No measured case had a halogen, a precursor or a large ligand, or was on Mo or a compound.", "A random 75 early fragments were searched again, about three times as hard and from another seed. In rev-vdW-DF2 that found a state over 0.1 eV lower (3% of a mean formation energy) in 6 of them, by at most 0.8 eV. The larger ones among them had had about 50 to 65 starts on PET-MAD, where later ones have 112."], "first_starts_that_became_something_else_on_PET-MAD": {"CO2* + H*": 10, "CO* + OH*": 7}, "formation_energy_eV": {"reaction": "2 H2O(g) + CH4(g) → COOH* + 3.5 H2(g)", "rev-vdW-DF2": 0.61, "r²SCAN+rVV10": 0.66, "optB88-vdW": 0.56, "RPBE": 1.33, "range": "0.77 eV, 97% of their mean size (0.10 eV without RPBE)", "signs": "agree"}, "in_rev-vdW-DF2": {"bonded": "O to 1 Ir; C to 1 Ir", "bonds_to_the_slab_Å": {"O1–Ir(s)": [2.12], "C2–Ir(s)": [1.98]}, "own_bonds_Å": {"O1–C2": 1.28, "C2–O3": 1.33, "O3–H4": 0.98}, "bader_charge_e": -0.33, "bader_charges_e": {"O1": -1.06, "C2": 1.24, "O3": -1.07, "H4": 0.57}, "work_function_eV": {"clean": 5.53, "with_it": 5.08}, "d_band_centre_of_the_bonded_atoms_when_clean_eV": -1.9, "largest_move_of_a_slab_atom_Å": 0.06, "wavenumbers_cm-1": "42 118 166 284 381 458 639 696 1105 1293 1361 3502", "poses_and_their_eV_above_it_on_the_structures_mesh": [["O to 1 Ir; C to 1 Ir", 0.0], ["O to 1 Ir; C to 1 Ir", 0.4]], "structure_Å": "O1 0.00 0.00 2.02; C2 0.99 -0.81 1.87; O3 1.67 -1.12 2.97; H4 1.27 -0.64 3.73; Ir(s) -0.70 0.28 0.05; Ir(s) 1.42 -1.47 0.06"}, "run_times": ["a search for a fragment's poses with the learned potential PET-MAD (76 atoms): 572 s on 16 vCPUs (AMD EPYC).", "relaxations with a learned potential, and not DFT (76 atoms): 37 s on one shared H100.", "rev-vdW-DF2 relaxation of a slab, 3 runs (72 to 76 atoms): 37 to 253 s each on 16 vCPUs (AMD EPYC, Intel Xeon).", "rev-vdW-DF2 single point on a slab, with a search for lower electronic states, 3 runs (72 to 76 atoms): 23 to 422 s each on 16 vCPUs (AMD EPYC).", "r²SCAN+rVV10 single point on a slab, with a search for lower electronic states, 2 runs (72 to 76 atoms): 120 to 256 s each on 16 vCPUs (AMD EPYC, Intel Xeon).", "optB88-vdW single point on a slab, with a search for lower electronic states, 2 runs (72 to 76 atoms): 48 to 71 s each on 16 vCPUs (AMD EPYC).", "RPBE single point on a slab, with a search for lower electronic states, 2 runs (72 to 76 atoms): 37 to 193 s each on 16 vCPUs (AMD EPYC, Intel Xeon).", "rev-vdW-DF2 force constants of an adsorbate by finite differences in the DFT code (76 atoms): 467 s on 16 vCPUs (AMD EPYC)."]}